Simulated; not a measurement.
{"guest": "Nb", "face": "tetragonal MoSi₂(112)", "about": "Nb in place of Mo, from the face inwards. That bears on whether it gathers at the face of a growing film of MoSi2, or is buried in it. The face was cut from the crystal with a = 3.22, c = 7.87 Å, with Si outermost. Its outer atoms shift off their symmetric places, in patterns that lie within 0.02 eV a cell of one another.", "method": "Plane-wave PAW DFT in VASP 6.6.1, with its usual datasets at 450 eV. rev-vdW-DF2 made the structures, from the proposals of the learned potential PET-MAD. RPBE, BEEF-vdW and r²SCAN+rVV10 are single points on those, with all lengths scaled to each one's own lattice. The face is an ideal one, in a small cell with no other defect, and energies are electronic unless they say otherwise. The slab is Mo20Si48, 10.3 Å thick with its lowest 20 atoms held, in a cell of 0.83 nm² by 24 Å. Its k-mesh is 3×2 shifted for structures and 4×4 shifted for energies, which are extrapolated from a Gaussian smearing of 0.2 eV, and have a dipole correction. The slab's runs have no spin, and each state was tested for a magnet from one start in rev-vdW-DF2. As the clean slab relaxed, an atom moved by 0.34 Å from the ideal cut. Against rev-vdW-DF2's, lengths are +0.5% in RPBE, +0.0% in BEEF-vdW, -0.5% in r²SCAN+rVV10. The guest is counted from solid Nb, and the atom that it replaces from solid Mo, which needn't be in equilibrium with this compound.", "search": "One Mo atom was replaced in each of 3 of its planes. At each site, PET-MAD relaxed 32 starts up to 1.5 Å off the site, and DFT the lowest one or two that stayed within 2.4 Å of it and left the other atoms on theirs. Any structure in which whole planes of the film had slid was set aside, even if lower, since these values are for the unfaulted film. The guest may be lower between the atoms, on top of the face, or where a neighbour has filled the site, none of which is sought here, and nor is any barrier.", "known_errors": ["Our check against measurements, mostly quoted ones, had only lone atoms in pure metals, with no halogen and only two on a lattice site. It added the interstitials' zero-point energies. For the deepest H's energy against the enthalpy of solution in the bulk, in 14 cases (H), rev-vdW-DF2 was off by a mean 0.11 eV (24% of their mean size), and by 21% in the changes between them, which met our mark. The first figure is 42% in RPBE, 52% in BEEF-vdW and 23% in r²SCAN+rVV10. For the face's state against the deepest, beside the enthalpy of segregation, in 15 cases (C, S, Si and H), rev-vdW-DF2 was off by a mean 0.29 eV (23% of their mean size), and by 56% in the changes between them, which missed our mark. The first figure is 25% in RPBE, 25% in BEEF-vdW and 30% in r²SCAN+rVV10. Those on a lattice site were off by 0.70 eV (50%) and 0.75 eV (79%), against measurements that we had marked beforehand as weak.", "In random samples, the differences between a case's states and tops moved by a mean 0.01 eV (1% of their mean size) and at most 0.10 eV, in 174 cases, with two more k-points each way in rev-vdW-DF2. Lone atoms' formation energies then moved by a mean 0.01 eV (1% of their mean size) and at most 0.14 eV, in 171 cases. The Bader charges' grid wasn't tested.", "Our DFT code, a second code with its own datasets, differed on the energies between states and tops by a mean 0.02 eV (1% of their mean size) and at most 0.14 eV, in 122 cases, and in r²SCAN+rVV10 by a mean 0.02 eV (1% of their mean size) and at most 0.15 eV, in 122 cases. It didn't repeat the formation energies.", "On lattice sites, a larger slab moved those differences in rev-vdW-DF2 by a mean 0.11 eV (13% of their mean size) and at most 0.53 eV, in 18 cases, and the formation energies by a mean 0.09 eV (5% of their mean size) and at most 0.59 eV, in 20 cases.", "Between the atoms, a larger slab moved those differences in rev-vdW-DF2 by a mean 0.08 eV (4% of their mean size) and at most 0.37 eV, in 9 cases, and the formation energies by a mean 0.05 eV (4% of their mean size) and at most 0.20 eV, in 9 cases.", "With three times the starts, on the same potential, 1 of 119 states and 1 of 15 tops were new or over 0.05 eV lower."], "sites": [{"site_under_the_outermost_atoms_Å": 1.1, "the_guest_lies": "in the site", "formation_energy_eV": {"rev-vdW-DF2": 0.01, "RPBE": 0.03, "BEEF-vdW": 0.06, "r²SCAN+rVV10": 0.02, "range": "0.05 eV, of values near zero", "signs": "too near zero to tell"}, "energy_over_that_at_5.0_Å_eV": {"rev-vdW-DF2": -0.23, "RPBE": -0.24, "BEEF-vdW": -0.24, "r²SCAN+rVV10": -0.29, "range": "0.06 eV, 24% of their mean size", "signs": "agree"}, "in_rev-vdW-DF2": {"move_off_the_site_Å": 0.12, "height_over_the_clean_face's_outermost_atoms_Å": -1.03, "nearest_neighbours_Å": {"Si": [2.55, 2.59, 2.61, 2.62, 2.65, 2.65, 2.65, 2.66, 2.71]}, "bader_charge_e": 0.74, "largest_move_of_a_film_atom_Å": 0.1, "it_and_its_neighbours_Å": "Nb 0.00 0.00 -1.03; Si -0.26 2.30 0.04; Si -0.14 -2.38 0.01; Si 2.30 -1.10 -0.44; Si 2.26 1.19 -1.57; Si -2.30 1.20 -1.57; Si -2.35 -1.10 -0.46; Si 0.00 0.04 -3.68; Si 0.00 -2.24 -2.47; Si 0.00 2.30 -2.46"}}, {"site_under_the_outermost_atoms_Å": 3.1, "the_guest_lies": "in the site", "formation_energy_eV": {"rev-vdW-DF2": 0.18, "RPBE": 0.21, "BEEF-vdW": 0.23, "r²SCAN+rVV10": 0.22, "range": "0.05 eV, 24% of their mean size", "signs": "agree"}, "energy_over_that_at_5.0_Å_eV": {"rev-vdW-DF2": -0.07, "RPBE": -0.06, "BEEF-vdW": -0.06, "r²SCAN+rVV10": -0.09, "range": "0.03 eV, of values near zero", "signs": "agree"}, "in_rev-vdW-DF2": {"move_off_the_site_Å": 0.06, "height_over_the_clean_face's_outermost_atoms_Å": -3.01, "nearest_neighbours_Å": {"Si": [2.62, 2.64, 2.64, 2.65, 2.65, 2.65, 2.67, 2.68, 2.69, 2.71], "Mo": [3.16, 3.17]}, "bader_charge_e": 0.69, "largest_move_of_a_film_atom_Å": 0.17, "it_and_its_neighbours_Å": "Nb 0.00 0.00 -3.01; Si -2.29 -1.16 -2.47; Si -2.28 1.13 -3.70; Si 2.28 1.13 -3.70; Si 2.32 -1.17 -2.49; Si 0.00 -2.27 -4.37; Si 0.00 2.29 -4.35; Si -0.09 0.08 -0.34; Si 0.00 -0.01 -5.68; Si -0.04 -2.30 -1.62; Si -0.02 2.29 -1.56; Mo 2.28 1.11 -1.13; Mo -2.29 1.10 -1.12"}}, {"site_under_the_outermost_atoms_Å": 5.0, "the_guest_lies": "in the site", "formation_energy_eV": {"rev-vdW-DF2": 0.24, "RPBE": 0.27, "BEEF-vdW": 0.3, "r²SCAN+rVV10": 0.31, "range": "0.07 eV, 25% of their mean size", "signs": "agree"}, "in_rev-vdW-DF2": {"move_off_the_site_Å": 0.01, "height_over_the_clean_face's_outermost_atoms_Å": -5.03, "nearest_neighbours_Å": {"Si": [2.58, 2.61, 2.63, 2.63, 2.64, 2.64, 2.64, 2.65, 2.65, 2.66]}, "bader_charge_e": 0.69, "largest_move_of_a_film_atom_Å": 0.04, "it_and_its_neighbours_Å": "Nb 0.00 0.00 -5.03; Si 0.01 -0.02 -2.45; Si 0.00 0.01 -7.64; Si -2.28 1.14 -5.68; Si -2.28 -1.13 -4.34; Si 2.29 1.14 -5.68; Si 2.29 -1.13 -4.34; Si 0.00 2.27 -3.68; Si 0.00 -2.27 -6.39; Si 0.00 -2.29 -3.68; Si 0.00 2.29 -6.38"}}], "run_times": ["rev-vdW-DF2 single points on a crystal at several volumes in VASP, 3 runs (1 to 3 atoms): 353 to 444 s each on 16 vCPUs (AMD EPYC).", "RPBE single points on a crystal at several volumes in VASP, 3 runs (1 to 3 atoms): 25 to 72 s each on 16 vCPUs (AMD EPYC, Intel Xeon).", "BEEF-vdW single points on a crystal at several volumes in VASP, 3 runs (1 to 3 atoms): 380 to 454 s each on 16 vCPUs (AMD EPYC).", "r²SCAN+rVV10 single points on a crystal at several volumes in VASP, 3 runs (1 to 3 atoms): 94 to 568 s each on 16 vCPUs (AMD EPYC).", "a search with the learned potential PET-MAD, 4 runs (68 atoms): 63 to 85 s each on 16 vCPUs (AMD EPYC).", "rev-vdW-DF2 relaxation of a slab in VASP, with the learned potential PET-MAD choosing the steps, 7 runs (68 atoms): 555 to 1,206 s each on 16 vCPUs (AMD EPYC, Intel Xeon).", "rev-vdW-DF2 single point on a slab in VASP, with Bader's charges by critic2, 4 runs (68 atoms): 561 to 687 s each on 16 vCPUs (AMD EPYC).", "RPBE, BEEF-vdW and r²SCAN+rVV10 single points on a slab in VASP, 4 runs (68 atoms): 2,379 to 3,587 s each on 16 vCPUs (AMD EPYC, Intel Xeon).", "rev-vdW-DF2 test for spin in VASP, 4 runs (68 atoms): 790 to 1,324 s each on 16 vCPUs (AMD EPYC)."]}